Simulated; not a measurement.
{"formula": "Hf3Rh2PdGaAl2", "space_group": "Amm2", "property": "relaxed structure and formation energy", "method": {"name": "r²SCAN", "program": "dft", "known_error": "On alloys and other crystals with few anions or none in our tests, it missed measured formation enthalpies by 0.05 eV per atom and volumes by 1.5% on average. Its competing phases and elements may have used any of our builds. Put on one zero, their energies agreed within 0.13 meV per atom in nine of ten, but about one magnetic run in fifty ended in another state."}, "notes": ["A learned potential took the relaxation's first steps, and DFT finished it. No distortion of lower symmetry was looked for, except any that an order of spins or orbitals brings, so the crystal may be unstable against one.", "The values with spin–orbit coupling rest on a further run, with no atom moved. All the others leave it out.", "The hull is built from a list of measured and predicted phases of these elements, in the same method. Most of those were relaxed by a learned potential and then loosely by DFT, which in a few left the potential's cell as it was.", "In our tests the cohesive energies of 22 transition metals missed by 0.4 eV per atom on average, and a compound carries its elements' errors in proportion.", "The states at the Fermi level are averaged over about 0.1 eV.", "A label such as Hf1 counts that element's sites, in the structure's order.", "Our list of phases has no other structure of this formula, so none was compared."], "structure": {"cell": {"a": 3.304, "b": 12.536, "c": 7.319}, "sites": [["Hf", "2a", 0, 0, 0], ["Hf", "4d", 0, 0.1993, 0.3956], ["Rh", "4e", 0.5, 0.1687, 0.0929], ["Pd", "2a", 0, 0, 0.5952], ["Ga", "2b", 0.5, 0, 0.324], ["Al", "4e", 0.5, 0.1321, 0.7313]], "relaxed_in": "r²SCAN", "before_relaxation": {"source": "a calculated one from the Open Quantum Materials Database", "space_group": "Amm2", "cell": {"a": 3.422, "b": 12.449, "c": 7.254}, "sites": [["Hf", "2a", 0, 0, 0], ["Hf", "4d", 0, 0.2018, 0.3892], ["Rh", "4e", 0.5, 0.1687, 0.0888], ["Pd", "2a", 0, 0, 0.5931], ["Ga", "2b", 0.5, 0, 0.3235], ["Al", "4e", 0.5, 0.1309, 0.7255]]}}, "values": {"formation_energy_eV_per_atom": -0.87, "energy_above_hull_meV_per_atom": 7, "cohesive_energy_eV_per_atom": 5.77, "band_gap_eV": 0.0, "states_at_fermi_level_per_eV_per_atom": 0.45, "unenhanced_sommerfeld_coefficient_mJ_per_K2_per_mol_of_atoms": 1.06, "density_g_per_cm3": 10.64, "volume_Å3_per_atom": 16.84, "magnetic_order": "none", "formation_energy_with_spin_orbit_eV_per_atom": -0.871, "band_gap_with_spin_orbit_eV": 0.0, "states_at_fermi_level_with_spin_orbit_per_eV_per_atom": 0.44, "dimensions_of_bonding": 3, "is_polar": true, "nearest_neighbours_Å": {"Pd–Al": 2.54, "Pd–Ga": 2.58, "Rh–Al": 2.69, "Hf–Rh": 2.75}, "neighbours": {"Hf1": "4 Rh at 2.77 Å, 2 Ga at 2.89 Å, 1 Pd at 2.96 Å, 4 Al at 3.06 Å and 2 Hf at 3.30 Å", "Hf2": "4 Rh (2 at 2.75 and 2 at 2.79 Å), 1 Pd at 2.89 Å, 4 Al (2 at 2.94 and 2 at 3.08 Å), 2 Ga at 3.04 Å and 2 Hf at 3.30 Å", "Rh": "2 Al at 2.69 Å, 1 Ga at 2.71 Å, 6 Hf (2 at 2.75, 2 at 2.77 and 2 at 2.79 Å) and 2 Rh at 3.30 Å", "Pd": "4 Al at 2.54 Å, 2 Ga at 2.58 Å and 3 Hf (2 at 2.89 and 1 at 2.96 Å)", "Ga": "2 Pd at 2.58 Å, 2 Rh at 2.71 Å and 6 Hf (2 at 2.89 and 4 at 3.04 Å)", "Al": "2 Pd at 2.54 Å, 2 Rh at 2.69 Å and 6 Hf (2 at 2.94, 2 at 3.06 and 2 at 3.08 Å)"}, "shortest_distances_of_other_pairs_Å": {"Pd–Pd": 3.3, "Ga–Ga": 3.3, "Al–Al": 3.3, "Ga–Al": 3.41}, "lowest_mixture_of_other_formulas": [{"formula": "Rh2HfAl", "space_group": "I4/mmm", "share_of_atoms": 0.444, "formation_energy_eV_per_atom": -1.094, "structure_is_from": "OQMD"}, {"formula": "HfPdAl", "space_group": "P-62c", "share_of_atoms": 0.333, "formation_energy_eV_per_atom": -0.77, "structure_is_by_analogy": true}, {"formula": "HfGa", "space_group": "I4_1/amd", "share_of_atoms": 0.222, "formation_energy_eV_per_atom": -0.604, "structure_is_by_analogy": true}], "energy_above_that_mixture_meV_per_atom": 7}, "notes_on_the_results": {"notes": ["The formation energy is relative to hcp Hf, fcc Rh, fcc Pd (ferromagnetic in r²SCAN, unlike the real metal; the moments lower that metal by about 10 meV per Pd atom), α-Ga and fcc Al.", "The HfGa in the mixture lies 29 meV per atom below a measured form, which is in space group Pbcm (COD 1522450).", "No lower state came from starting with parallel or opposed spins."]}, "run_times": {"relaxation_and_ground_state": ["The learned potential PET-MAD, first guess at the structure, which DFT may not use (9 atoms): 10 s on 4 vCPUs (AMD EPYC).", "r²SCAN single point, 7 runs (9 atoms): from 17 s (224 k-points, light settings) to 41 s (600 k-points) on 4 vCPUs (AMD EPYC), summing to 3.0 min.", "r²SCAN single point, 5 runs (spin-polarised, light settings): from 10 s (9 atoms, 224 k-points) to 32 s (18 atoms, 112 k-points) on 16 vCPUs (AMD EPYC), summing to 2.0 min.", "r²SCAN relaxation, 2 runs (9 atoms): 17 s (275 k-points, 6 steps) and 23 s (600 k-points, 5 steps) on 16 vCPUs (AMD EPYC).", "r²SCAN single point with band energies (9 atoms, 288 k-points, bands at 256 k-points): 19 s on 16 vCPUs (AMD EPYC).", "r²SCAN single point with density of states (9 atoms, 144 k-points, 1,152-point k-mesh for the density of states): 14 s on 16 vCPUs (AMD EPYC).", "r²SCAN+SOC single point with density of states (9 atoms, 144 k-points, 1,152-point k-mesh for the density of states): 47 s on 16 vCPUs (AMD EPYC).", "Together these used 76 vCPU-minutes."]}}